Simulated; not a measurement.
{"formula": "Ni4S", "space_group": "P-42_1c", "property": "magnetic ground state among collinear orders", "method": {"name": "r²SCAN", "program": "dft", "known_error": "On metals of V to Ni other than oxides and halides in our tests, it told rightly whether a magnet has a net moment or is an antiferromagnet in 82 of 96, made strong magnets' net moments 14% too large on average, and gave moments to 13 of 22 that have no magnetic order. Its competing phases and elements may have used any of our builds. Put on one zero, their energies agreed within 0.13 meV per atom in nine of ten, but about one magnetic run in fifty ended in another state."}, "structure": {"cell": {"a": 4.644, "c": 5.047}, "sites": [["Ni", "8e", 0.1391, 0.2606, 0.3406], ["S", "2a", 0, 0, 0]], "relaxed_in": "r²SCAN", "starting_structure": "a calculated one from the Alexandria database"}, "values": {"magnetic_order": "none", "kind_of_order_is_decided_in_this_method": true, "net_moment_μB_per_formula_unit": 0.0}, "ground_state": {"method": "r²SCAN", "program": "dft", "energy_above_hull_meV_per_atom": 106}, "notes_on_the_results": {"notes": ["Weak moments appear on a coarse mesh of k-points, but not on the finest."]}}